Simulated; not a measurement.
{"formula": "C16H10ClNO2", "space_group": "P-1", "property": "relaxed structure and formation energy", "method": {"name": "r²SCAN+rVV10", "program": "dft", "known_error": "On molecular and organic crystals with hydrogen in our tests, none with a Hubbard U, it put 14 formation energies 0.1 eV per atom below their measured enthalpies, and made volumes 5% too small, on average. Its competing phases and elements may have used any of our builds. Put on one zero, their energies agreed within 0.13 meV per atom in nine of ten, but about one magnetic run in fifty ended in another state."}, "notes": ["The hull is built from a list of measured and predicted phases of these elements, in the same method. Most of those were relaxed by a learned potential and then loosely by DFT, which in a few left the potential's cell as it was.", "The formation energy leaves out zero-point energy, which matters with so much hydrogen, and in our tests those of compounds rich in N–H bonds lay 0.06 to 0.19 eV per atom below their measured enthalpies.", "The cohesive energy is relative to free atoms, and not to free molecules.", "An organic compound can lie far above the hull and still keep, since its bonds change only over high barriers.", "The groups are judged by their atoms' distances, and leave out bonds to metals.", "A label such as C1 counts that element's sites, in the structure's order.", "The formation energy is relative to graphite, H₂ molecules, O₂ molecules, N₂ molecules and Cl₂ molecules.", "Our list of phases has no other structure of this formula, so none was compared.", "In a crystal of molecules, the gap in r²SCAN+rVV10 was typically 35 to 45% narrower than by G₀W₀ in our tests."], "values": {"formation_energy_eV_per_atom": -0.103, "energy_above_hull_meV_per_atom": 273, "cohesive_energy_eV_per_atom": 5.39, "band_gap_eV": 2.4, "gap_is_direct": true, "least_direct_gap_eV": 2.4, "density_g_per_cm3": 1.53, "volume_Å3_per_atom": 10.26, "magnetic_order": "none", "covalent_groups_of_non_metals_per_formula_unit": {"C16H10ClNO2": 1}, "dimensions_of_bonding": 0, "is_polar": false, "nearest_neighbours_Å": {"H–N": 1.03, "C–H": 1.08, "C–O": 1.22, "C–C": 1.34, "C–Cl": 1.73}, "neighbours": {"C1, C4, C7, C9, C12, C13, C14, C15 and C16": "1 H at 1.08 to 1.09 Å and 2 C at 1.34 to 1.50 Å (C–C–C 117 to 124°)", "C2, C5 and C10": "3 C at 1.34 to 1.50 Å", "C3": "1 O at 1.22 Å and 2 C at 1.48 and 1.50 Å", "C6": "2 C at 1.39 and 1.40 Å (121° apart) and 1 Cl at 1.73 Å", "C8": "2 C at 1.38 and 1.41 Å and 1 N at 1.39 Å", "C11": "1 O at 1.23 Å, 1 N at 1.36 Å and 1 C at 1.50 Å", "H1, H2, H3, H4, H5, H6, H7, H8 and H9": "1 C at 1.08 to 1.09 Å", "H10": "1 N at 1.03 Å, facing 1 O at 1.78 Å (N–H···O 175°)", "O1 and O2": "1 C at 1.22 to 1.23 Å", "N": "1 H at 1.03 Å and 2 C at 1.36 and 1.39 Å (C–N–C 111°)", "Cl": "1 C at 1.73 Å"}, "lowest_mixture_of_other_formulas": [{"formula": "C", "share_of_atoms": 0.517}, {"formula": "H2O", "space_group": "R-3", "share_of_atoms": 0.2, "formation_energy_eV_per_atom": -1.067, "structure_is_from": "the Materials Project"}, {"formula": "NH4Cl", "space_group": "P-43m", "share_of_atoms": 0.2, "formation_energy_eV_per_atom": -0.706, "structure_is_from": "the Materials Project"}, {"formula": "CH4", "space_group": "I-43m", "share_of_atoms": 0.083, "formation_energy_eV_per_atom": -0.258, "structure_is_from": "the Materials Project"}], "energy_above_that_mixture_meV_per_atom": 273}, "structure": {"cell": {"a": 5.496, "b": 10.447, "c": 11.221, "alpha": 95.68, "beta": 100.53, "gamma": 101.04}, "sites": [["C", "2i", -0.0032, 0.2259, 0.2911], ["C", "2i", 0.0161, 0.2225, 0.0439], ["C", "2i", 0.0368, 0.1805, 0.6951], ["C", "2i", 0.0374, 0.7772, 0.1873], ["C", "2i", 0.0683, 0.1957, 0.9223], ["C", "2i", 0.137, 0.7062, 0.9048], ["C", "2i", 0.1505, 0.7057, 0.7818], ["C", "2i", 0.1664, 0.1571, 0.1223], ["C", "2i", 0.162, 0.158, 0.2449], ["C", "2i", 0.2614, 0.2619, 0.6638], ["C", "2i", 0.266, 0.1139, 0.9369], ["C", "2i", 0.3283, 0.5823, 0.4024], ["C", "2i", 0.3659, 0.2123, 0.5692], ["C", "2i", 0.3643, 0.3891, 0.7254], ["C", "2i", 0.4311, 0.533, 0.3077], ["C", "2i", 0.4297, 0.7095, 0.4635], ["H", "2i", -0.0149, 0.2256, 0.3864], ["H", "2i", 0.1941, 0.7269, 0.1964], ["H", "2i", 0.1689, 0.5211, 0.4284], ["H", "2i", 0.2754, 0.6518, 0.7443], ["H", "2i", 0.2738, 0.1033, 0.3013], ["H", "2i", 0.286, 0.1126, 0.5235], ["H", "2i", 0.283, 0.4269, 0.7989], ["H", "2i", 0.351, 0.4342, 0.2599], ["H", "2i", 0.3478, 0.7485, 0.5362], ["H", "2i", 0.431, 0.0364, 0.0926], ["O", "2i", 0.0992, 0.9132, 0.3748], ["O", "2i", 0.3667, 0.0707, 0.857], ["N", "2i", 0.3092, 0.0932, 0.0562], ["Cl", "2i", 0.3135, 0.6155, 0.993]], "relaxed_in": "r²SCAN+rVV10", "before_relaxation": {"source": "a measured one from the Crystallography Open Database", "space_group": "P-1", "cell": {"a": 5.374, "b": 10.898, "c": 11.542, "alpha": 98.27, "beta": 99.01, "gamma": 100.54}, "sites": [["C", "2i", 0.0107, 0.2564, 0.2954], ["C", "2i", 0.0141, 0.2282, 0.052], ["C", "2i", 0.0276, 0.1631, 0.7093], ["C", "2i", 0.0428, 0.7859, 0.1744], ["C", "2i", 0.0611, 0.192, 0.931], ["C", "2i", 0.1349, 0.6958, 0.897], ["C", "2i", 0.14, 0.6825, 0.7764], ["C", "2i", 0.1654, 0.169, 0.128], ["C", "2i", 0.1679, 0.1812, 0.2485], ["C", "2i", 0.2493, 0.2396, 0.6707], ["C", "2i", 0.2578, 0.1092, 0.9446], ["C", "2i", 0.3446, 0.6193, 0.4065], ["C", "2i", 0.3494, 0.1851, 0.5771], ["C", "2i", 0.3528, 0.3647, 0.7262], ["C", "2i", 0.4441, 0.564, 0.313], ["C", "2i", 0.4456, 0.7436, 0.4606], ["H", "2i", 0.0067, 0.2658, 0.3764], ["H", "2i", 0.1661, 0.736, 0.1764], ["H", "2i", 0.209, 0.5722, 0.4329], ["H", "2i", 0.2438, 0.6329, 0.7435], ["H", "2i", 0.2701, 0.1411, 0.2967], ["H", "2i", 0.2803, 0.1016, 0.5399], ["H", "2i", 0.2864, 0.4008, 0.7894], ["H", "2i", 0.3759, 0.48, 0.2768], ["H", "2i", 0.3764, 0.78, 0.5226], ["H", "2i", 0.4051, 0.0526, 0.0903], ["O", "2i", 0.1053, 0.9335, 0.3526], ["O", "2i", 0.3555, 0.0609, 0.8652], ["N", "2i", 0.3039, 0.0978, 0.0611], ["Cl", "2i", 0.3191, 0.6152, 0.9843]]}}, "measured": ["Measured at 100 K: a = 5.374 Å, b = 10.898 Å, c = 11.542 Å, α = 98.27°, β = 99.01° and γ = 100.54° (Edeson et al., Organic & biomolecular chemistry, 2014; COD 7153809). The relaxed volume is 4.7% smaller. In the measured cell, the relaxed fractional coordinates put the farthest atom 0.55 Å from its measured place."], "notes_on_the_results": {"notes": ["DFT reaches this structure both by itself and after a learned potential has taken the relaxation's first steps. No distortion of lower symmetry was looked for, except any that an order of spins or orbitals brings, so the crystal may be unstable against one.", "The strongest bonds, judged by their lengths, form separate C₁₆H₁₀O₂NCl groups, and the shortest contact between those is H–O at 1.78 Å. Between atoms other than H it is O–N at 2.81 Å.", "No moments survive from a start with parallel spins.", "The band gap is direct, at the zone-boundary point k = (0.5, −0.5, 0). The valence bands are as high at the zone-boundary point k = (−0.5, 0.5, 0.5), to within 0.01 eV. Here k is in the reciprocal axes of the conventional cell."]}, "run_times": {"relaxation_and_ground_state": ["The learned potential PET-MAD, first guess at the structure, which DFT may not use (60 atoms): 57 s on 4 vCPUs (AMD EPYC).", "r²SCAN+rVV10 single point, 2 runs (60 atoms, 16 k-points, spin-polarised): 31 to 32 s each on 16 vCPUs (Intel Xeon).", "r²SCAN+rVV10 relaxation, 5 runs (60 atoms): from 15 s (16 k-points, 2 steps) to 88 s (16 k-points, 16 steps) on 16 vCPUs (Intel Xeon), summing to 3.3 min.", "r²SCAN+rVV10 single point with band energies, 2 runs (60 atoms, 16 k-points): 13 s (bands at 38 k-points) and 28 s (bands at 75 k-points) on 16 vCPUs.", "Together these used 84 vCPU-minutes."]}}